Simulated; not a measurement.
{"formula": "NiFe3Sb2(PO4)6", "space_group": "R3", "property": "orbital make-up of the electronic states", "method": {"name": "r²SCAN+U (U = 2.4 eV on Ni and 2.5 eV on Fe), with Löwdin's projections of the states", "program": "our DFT code", "known_error": "In our tests on eleven compounds of Cr to Ni, VASP's U, which acts on other orbitals than our DFT code's, gave the d states 1 to 9 points more of the valence edge, in one made the lowest empty state another band's, and moved the d states' centre up by up to 0.4 eV and the anion's p down by up to 0.6 in the five where those were compared, while another choice of orbitals often changes a share by 10 to 60% of itself."}, "notes": ["Our DFT code projects the states on free atoms' orbitals, made orthogonal by Löwdin's method, and our own script averages over energy, so counts and shares are approximate.", "A shell's centre is the mean energy of the middle 80% of its filled states, over all its element's atoms, and its marks are the means around their 10% and 90% points. Its count includes its share of the bonds, so a formally empty shell has one too.", "What a shell has below the lowest energy that is counted, as in the 2s bands of N, O and F, is left out, so its count can be short.", "Energies are from the valence-band top, and states are counted down to −12 eV, or −17 for Sb 5s. A shell may have gaps between its marks, so its centre is a mean and needn't be a level. Weight in a distant band can pull a mark far out, and the centre too.", "The U lowers the filled states of the shell that it acts on and raises the empty ones, so these figures depend on its size.", "The shares of the highest filled and the lowest empty state are means over any states that are degenerate with them. Those within 0.3 eV can differ, since a flatter band nearby can outweigh that state.", "The rest of the states lies in shells that aren't named, such as most elements' outer s, or in no orbital, as between the atoms. Most metals' empty p shells aren't projected on, so their neighbours' counts and shares take in part of that weight.", "These states are calculated without spin–orbit coupling, which would split Sb 5p.", "The remaining notes are on the crystal's structure and ground state.", "In our tests on oxides, the gap in r²SCAN with a U missed measured ones by 0.5 eV on average, and was about as often too wide as too narrow.", "r²SCAN+U can choose the wrong magnetic order, or give one to a crystal that really has none."], "structure": {"cell": {"a": 8.621, "c": 21.364}, "sites": [["Ni", "3a", 0, 0, -0.0001], ["Fe", "3a", 0, 0, 0.2042], ["Fe", "3a", 0, 0, 0.5027], ["Fe", "3a", 0, 0, 0.7023], ["Sb", "3a", 0, 0, 0.3588], ["Sb", "3a", 0, 0, 0.8552], ["P", "9b", -0.0005, 0.2917, 0.1019], ["P", "9b", 0.0394, 0.666, 0.2664], ["O", "9b", -0.0019, 0.8019, 0.5408], ["O", "9b", 0.0039, 0.8042, 0.6595], ["O", "9b", 0.0051, 0.207, 0.0416], ["O", "9b", 0.0227, 0.1829, 0.7737], ["O", "9b", 0.0082, 0.8262, 0.2701], ["O", "9b", 0.1351, 0.4705, 0.828], ["O", "9b", 0.1617, 0.4898, 0.1003], ["O", "9b", 0.1758, 0.6931, 0.5941]], "relaxed_in": "r²SCAN+U (U = 2.4 eV on Ni and 2.5 eV on Fe)", "starting_structure": "a calculated one from the Materials Project"}, "values": {"filled_shells": {"Ni 3d": {"electrons_per_atom": 8.2, "centre_eV": -2.39, "lower_mark_eV": -5.3, "upper_mark_eV": -0.7}, "Fe 3d": {"electrons_per_atom": 5.6, "centre_eV": -6.21, "lower_mark_eV": -8.3, "upper_mark_eV": -2.3}, "Sb 5s": {"electrons_per_atom": 1.7, "centre_eV": -6.5, "lower_mark_eV": -10.9, "upper_mark_eV": -0.1}, "Sb 5p": {"electrons_per_atom": 1.2, "centre_eV": -5.47, "lower_mark_eV": -9.0, "upper_mark_eV": -2.5}, "P 3p": {"electrons_per_atom": 1.0, "centre_eV": -5.56, "lower_mark_eV": -7.8, "upper_mark_eV": -2.7}, "O 2p": {"electrons_per_atom": 5.1, "centre_eV": -3.49, "lower_mark_eV": -7.5, "upper_mark_eV": -1.0}}, "shares_within_0.3_eV_of_the_valence_band_top_percent": {"O 2p": 67, "Sb 5s": 23, "Fe 3d": 2, "Ni 3d": 2, "P 3p": 1, "Sb 5p": 1, "the rest": 5}, "shares_within_0.3_eV_of_the_conduction_band_bottom_percent": {"O 2p": 59, "Sb 5s": 29, "Fe 3d": 2, "Ni 3d": 1, "P 3p": 1, "the rest": 7}, "shares_of_the_highest_filled_state_percent": {"O 2p": 63, "Sb 5s": 25, "Ni 3d": 4, "Fe 3d": 2, "P 3p": 1, "the rest": 6}, "shares_of_the_lowest_empty_state_percent": {"O 2p": 58, "Sb 5s": 30, "P 3p": 1, "Fe 3d": 1, "the rest": 9}}, "ground_state": {"method": "r²SCAN+U", "program": "our DFT code", "energy_above_hull_meV_per_atom": 87, "magnetic_order": "antiferromagnetic"}, "run_times": {"this_property": ["Our DFT code, r²SCAN+U single point with density of states (72 atoms, 4×4×4 k-mesh, 8×8×8 k-mesh for the density of states, spin-polarised): 20 min on 16 vCPUs (AMD EPYC)."]}}